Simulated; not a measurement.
{"formula": "TiPd6Sb", "space_group": "P4/mmm", "property": "Mössbauer parameters", "of": {"nucleus": "121Sb"}, "method": {"name": "r²SCAN", "program": "dft", "known_error": "In our tests its isomer shifts missed 16 measured ones by 0.5 mm/s on average, and its quadrupole couplings missed 83 measured ones of various elements, three of them Sb's, by 10% in the median."}, "notes": ["The parameters are for atoms at rest. Velocities are for the γ ray of 37.13 keV. The coupling is eQVzz, for the ground level's tabulated quadrupole moment Q of −543 mb (Stone, IAEA, INDC(NDS)-0833, 2021).", "The isomer shift is against InSb, from the density at the nucleus by a straight line that is fitted to the measured shifts of 16 sites. In our tests that line put InSb itself at +0.47 mm/s, and not at zero. How well it ranks similar crystals hasn't been tested.", "Spin–orbit coupling is left out, which can move the gradients at and beside Sb. In our tests it moved some heavy elements' by next to nothing, and Bi's in Bi₂Se₃ by over half."], "structure": {"cell": {"a": 5.624, "c": 3.919}, "sites": [["Ti", "1a", 0, 0, 0], ["Pd", "2f", 0, 0.5, 0], ["Pd", "4k", 0.2409, 0.2409, 0.5], ["Sb", "1c", 0.5, 0.5, 0]], "relaxed_in": "r²SCAN", "starting_structure": "a calculated one from the Alexandria database"}, "values": {"sites": {"Sb": {"isomer_shift_mm_per_s": 1.1, "quadrupole_coupling_mm_per_s": -1.0, "Vzz_1e21_V_per_m2": 2.28, "asymmetry": 0, "Vzz_axis": "along c"}}}, "ground_state": {"method": "r²SCAN", "program": "dft", "energy_above_hull_meV_per_atom": 46, "magnetic_order": "none"}, "notes_on_the_results": {"notes": ["By Löwdin's projections, Sb's valence shell holds 1.60 s and 3.26 p electrons, of which the p orbital along the axis of Vzz holds 1.07 electrons, and the two across it 1.09 each on average. These counts move charge from anions to cations, so they compare only between sites with like neighbours, and to about 0.03 electron. In our tests an imbalance of under 0.2 electron followed the gradient poorly. In a few test crystals an s electron was worth about −19 mm/s of shift, and a p electron +1."]}, "run_times": {"this_property": ["r²SCAN single point with electric field gradients (8 atoms, 3,146 k-points): 18 s on 16 vCPUs (AMD EPYC).", "r²SCAN single point with electric field gradients (8 atoms, 1,408 k-points): 33 s on 4 vCPUs (AMD EPYC).", "r²SCAN single point (8 atoms, 700 k-points): 23 s on 4 vCPUs (AMD EPYC).", "Together these used 8.5 vCPU-minutes."]}}